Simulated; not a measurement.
{"property": "capture of carriers at a defect's level", "host": "diamond", "formula": "C", "space_group": "Fd-3m", "defect": "an interstitial C", "symbol": "C_i", "level": "(-1/-2)", "method": "Every value is calculated by DFT, and not measured, in our plane-wave PAW DFT code. Each is under its method's name: the screened hybrid HSE06; DD-r²SCAN, which is r²SCAN with a share of 1/ε∞ = 0.173 of unscreened exact exchange; the middle-range hybrid HISS; or plain r²SCAN, whose gap is too narrow. The cell has 216 sites, on r²SCAN's lattice, with a shifted 2×2×2 k-mesh and smooth cutoffs centred on 390 eV (HSE06, DD-r²SCAN, HISS and r²SCAN). Each charge's start came from a search of many sites, shapes and spins in r²SCAN and HSE06, on an earlier build. HSE06 relaxed those starts. To find two states that a downhill path joins, one charge's structure is then given the other charge and relaxed. Each method relaxed both states at those spins, and followed each along the line through the minima, with closed shells kept unpolarised. Lower electronic states were searched for at both minima's structures, and not at the other points. The points take a looser SCF tolerance than the default, which moved a test's energy by under 0.2 meV. Where the carrier leaves its orbital on the defect, the difference of the two curves is extended as a straight line. Levels have Kumagai and Oba's correction (Phys. Rev. B 89, 195205), and count from that method's own band edges. Cross-sections follow Alkauskas, Yan and Van de Walle (Phys. Rev. B 90, 075202), on each method's anharmonic curves. All take HSE06's electron–phonon coupling with the bands within 26 meV of the edge, uncorrected for the cell's charge, and a point charge's Sommerfeld factor at HSE06's harmonic mean mass. That analysis is by our own code. There is no spin–orbit coupling, dispersion term, vibrational entropy or narrowing of the gap by vibrations.", "lab_check": {"result": "This kind missed most of the marks that were set before it was compared with measurements. Only its levels passed. The figures are HSE06's, mostly for Si, Ge and GaN, and no gate oxide or silicon nitride was checked.", "levels": "Passed in HSE06 and DD-r²SCAN, and missed in the other two. 55 of 57 were found, and missed by 0.13 eV on average (10% of the gap), and by up to 0.67. DD-r²SCAN's missed by 0.13, HISS's by 0.18 and r²SCAN's by 0.28. Differences within a host missed by 0.14 eV, which is 90% of their mean size, though those over 0.2 eV had the right sign in 93% of pairs. The only three in oxides (Ga₂O₃ and ZnO) were all about 0.4 eV too shallow (34 to 71% of their depth). HSE06's gaps of GaN and AlN are 8% too narrow, and the other hybrids' 5 to 16% too wide. Oxides' gaps may be further off.", "relaxation_energies": "Missed. 20 were too large by 0.17 eV on average (53% of the measured mean), as an offset and not a factor, and the other hybrids' were larger still. In GaN about 0.07 eV of that comes from how the measured ones are defined. Changes within a host were good to 28%, and those over 0.1 eV had the right sign in 96% of pairs. Ten phonon energies were 37% too low, largely as they leave out the ions beyond the cell.", "light": "Missed. All 16 energies were too low, by 0.45 eV on average (17%; DD-r²SCAN's missed by 12% and HISS's by 11%) and by up to 1.3 in ZnO, though changes over 0.2 eV within a host all had the right sign. Ten widths in GaN were within 11% on average, but their order was unreliable.", "cross_sections": "Missed badly. 30 of 44 got a value. The 16 that release under three times their relaxation energy were off by a median factor of 10, and by up to 10⁵. The other 14 were off by a median factor of about 6,000, and by up to 10¹⁰ or more, nearly all too low, as were all 7 at attractive centres.", "barriers": "Missed. The cross-sections' own had a value for only 11, which missed by 0.02 eV on average, or as much as their size. Of the 16 classical barriers on the curves, 8 were under 0.1 eV, and the rest were 0.12 to 2.3 eV. So a high barrier or a small cross-section here doesn't show that the real capture is slow."}, "known_error": "A random sample, of 69 levels of 25 defects, was repeated in HSE06 in a cell about twice as large, at one k-point. In gaps over 2 eV the levels moved by 0.3% of the gap on average, the relaxation energies by 1.5% of their mean and the barriers by 5% of theirs. In narrower gaps those were 1.3%, 7% and 27%, the last mostly in a few cases. Cross-sections typically moved under twofold, but at worst by over 10⁵ (in Ge). By the later, fuller set of those repeats, about one in nine distances between the minima, and one in seven Huang–Rhys factors, moved by 10% or more. Searching 26 crossings in all coordinates changed their barriers by about 20% of their mean, and lowered 5 by over 0.1 eV. In a small cell, VASP's HSE06 repeated 172 sums of the two relaxation energies to 0.3% of their mean in the wider gaps, and to 0.5% in the narrower. In one more it ended in another electronic state, and was 55% higher. A barrier that rests on an extended curve is rough. Searching 61 defects again, with three times the random moves, found a lower state at 7 of their 183 stable charges (4%).", "definitions": "Q is the mass-weighted distance along the straight line from the higher charge's minimum (x = 0) to the lower's (x = 1). A charge's relaxation energy is its energy at the other's structure above its own minimum. Its phonon energy is from the cell's curvature along Q about that minimum, and its Huang–Rhys factor counts the phonons in its relaxation. A barrier on the curves is the least classical energy at which the two states meet, with the carrier at its band's edge. Tunnelling or a crossing off the line can make a real activation energy far lower, and a repulsive centre's field adds to it. Marcus's is (released − λ)²/4λ, for the mean relaxation energy λ, where the two are within twofold. A capture is inverted if it releases more than the final charge's relaxation energy. Light's energies are vertical ones, between the level and that band's edge. They're given where they lie in the gap and both charges keep the carrier on the defect, and don't show that it glows. A width is at half height, for a Gaussian. It takes one vibration along the line for all those in the cell, and so is narrower than they would give wherever soft and stiff ones both take part. A cross-section is for direct capture by many phonons alone, into one final structure, and is the coefficient over √(3kT/m), with the density-of-states mass. It leaves out capture through excited or hydrogen-like states, other vibrations, Auger capture and light, so a real one can be far larger. The carrier is taken to be in its band, though many oxides trap holes by themselves. A host's atom between the sites, with an empty site beside it, has sometimes just swung aside by about 1 Å, with its bonds whole. A small v is a vacancy.", "notes_with_values_in_HSE06_unless_they_name_another_method": ["Some of these results are doubtful; see the notes after them."], "band_gap_eV": {"HSE06": 5.29, "DD-r²SCAN": 5.59, "HISS": 6.02, "r²SCAN": 4.36}, "level_above_valence_band_eV": {"HSE06": 4.93, "DD-r²SCAN": 5.17, "HISS": 5.5, "r²SCAN": 4.39}, "distance_between_the_minima_u½Å": {"HSE06": 0.28, "DD-r²SCAN": 0.28, "HISS": 0.28, "r²SCAN": 0.29}, "longest_move_of_an_atom_Å": {"HSE06": 0.03, "DD-r²SCAN": 0.03, "HISS": 0.03, "r²SCAN": 0.04}, "states": [{"charge": -1, "net_spin_μB": 1, "structure_in_HSE06": "One C lies 0.72 Å from a 4-fold site of C, with 4 C at 1.33 to 1.60 Å. Of the host's other atoms, these have drawn apart: C–C from 1.54 to 2.30 Å, C–C from 1.54 to 2.21 Å and C–C from 1.54 to 2.21 Å.", "relaxation_energy_eV": {"HSE06": 0.07, "DD-r²SCAN": 0.08, "HISS": 0.08, "r²SCAN": 0.07}, "phonon_energy_meV": {"HSE06": 88, "DD-r²SCAN": 89, "HISS": 92, "r²SCAN": 86}, "Huang_Rhys_factor": {"HSE06": 0.85, "DD-r²SCAN": 0.87, "HISS": 0.85, "r²SCAN": 0.85}}, {"charge": -2, "net_spin_μB": 0, "structure_in_HSE06": "One C lies 0.71 Å from a 4-fold site of C, with 4 C at 1.33 to 1.58 Å. Of the host's other atoms, these have drawn apart: C–C from 1.54 to 2.34 Å, C–C from 1.54 to 2.22 Å and C–C from 1.54 to 2.22 Å.", "relaxation_energy_eV": {"HSE06": 0.07, "DD-r²SCAN": 0.08, "HISS": 0.08, "r²SCAN": 0.07}, "phonon_energy_meV": {"HSE06": 88, "DD-r²SCAN": 90, "HISS": 92, "r²SCAN": 86}, "Huang_Rhys_factor": {"HSE06": 0.83, "DD-r²SCAN": 0.86, "HISS": 0.83, "r²SCAN": 0.84}}], "electron_capture": {"reaction": "C_i(-1) + e⁻ → C_i(-2)", "centre": "repulsive", "energy_released_eV": {"HSE06": 0.36, "DD-r²SCAN": 0.41, "HISS": 0.52, "r²SCAN": -0.03}, "barrier_on_the_curves_eV": {"r²SCAN": 0.04}, "Marcus's_barrier_eV": {"HSE06": 0.28, "DD-r²SCAN": 0.36, "HISS": 0.63, "r²SCAN": 0.04}, "emitted_light_eV": {"HSE06": 0.29, "DD-r²SCAN": 0.34, "HISS": 0.44}, "its_width_at_0_K_eV": {"HSE06": 0.19, "DD-r²SCAN": 0.19, "HISS": 0.2}, "absorbed_light_that_frees_the_carrier_eV": {"HSE06": 0.43, "DD-r²SCAN": 0.49, "HISS": 0.59}, "doubts_on_the_cross_section": "In HSE06 the capture releases over three times its relaxation energy, where one vibration gives far too little, and other routes usually take over.", "direct_multiphonon_cross_section_at_300_K_cm²": {"HSE06": 1.4e-20, "DD-r²SCAN": 7.7e-21, "HISS": 1.5e-21, "r²SCAN": 1.4e-20}, "its_range_among_the_hybrids_in_decades": 1.0, "in_HSE06": {"coupling_eV_per_u½Å": 0.021, "coupling_taken_at": "C_i(-2)", "Sommerfeld_factor_at_300_K": 0.00065, "coefficient_at_300_K_cm³_per_s": 2.4e-13, "cross_section_cm²": {"150 K": 1.5e-21, "450 K": 4.7e-20}, "its_activation_energy_near_300_K_eV": 0.08}}, "hole_capture": {"reaction": "C_i(-2) + h⁺ → C_i(-1)", "centre": "attractive", "energy_released_eV": {"HSE06": 4.93, "DD-r²SCAN": 5.17, "HISS": 5.5, "r²SCAN": 4.39}, "barrier_on_the_curves_eV": {"HSE06": "over 2.5", "DD-r²SCAN": "over 2.5", "HISS": "over 2.5", "r²SCAN": "over 2.5"}, "Marcus's_barrier_eV": {"HSE06": "over 2.5", "DD-r²SCAN": "over 2.5", "HISS": "over 2.5", "r²SCAN": "over 2.5"}, "emitted_light_eV": {"HSE06": 4.86, "DD-r²SCAN": 5.1, "HISS": 5.43, "r²SCAN": 4.32}, "its_width_at_0_K_eV": {"HSE06": 0.19, "DD-r²SCAN": 0.2, "HISS": 0.2, "r²SCAN": 0.19}, "absorbed_light_that_frees_the_carrier_eV": {"HSE06": 5.01, "DD-r²SCAN": 5.25, "HISS": 5.58}, "doubts_on_the_cross_section": "In HSE06 the capture releases over three times its relaxation energy, where one vibration gives far too little, and other routes usually take over. An attractive centre often captures much faster through its hydrogen-like states.", "direct_multiphonon_cross_section_at_300_K_cm²": {"HSE06": "under 1e-24", "DD-r²SCAN": "under 1e-24", "HISS": "under 1e-24", "r²SCAN": "under 1e-24"}, "in_HSE06": {"coupling_eV_per_u½Å": 0.023, "coupling_taken_at": "C_i(-1)", "Sommerfeld_factor_at_300_K": 32.0}}, "agreement_between_methods": {"the_level_lies": {"in the gap's upper half": "HSE06, DD-r²SCAN and HISS", "outside the gap": "r²SCAN"}, "the_lower_barrier_on_the_curves_is": {"the electron's": "HSE06, DD-r²SCAN, HISS and r²SCAN"}, "the_electron's_capture_is": {"inverted": "HSE06, DD-r²SCAN and HISS", "not inverted": "r²SCAN"}, "the_hole's_capture_is": {"inverted": "HSE06, DD-r²SCAN, HISS and r²SCAN"}, "range_of_λ_among_the_hybrids_as_percent_of_its_mean": 5}, "atoms_in_HSE06": {"orbital_that_takes_the_carrier": "By Löwdin's projections at x = 0.5 and one k-point, which can make like atoms differ, it has 64% on C2 (mostly p), and 4% on the half of the atoms that is furthest from the defect.", "bonds_and_near_distances_that_change_most_Å_from_-1_to_-2": ["C6–C2 1.422 → 1.404", "C5–C1 1.595 → 1.580", "C13–C9 1.557 → 1.570", "C8–C12 1.557 → 1.570", "C11–C7 1.513 → 1.502", "C10–C7 1.513 → 1.502"], "columns": "atom | place at x = 0, in Å from the defect's middle | move to x = 1, in Å | moments at x = 0 and 1, in μB", "nearest_atoms": ["C1 | 0.00 0.00 0.00 | -0.01 0.00 -0.01 | 0.05 0.00", "C2 | -0.29 -1.27 -0.29 | 0.00 0.00 0.00 | 0.47 0.00", "C3 | 0.70 0.50 -1.17 | 0.00 0.02 0.01 | 0.04 0.00", "C4 | -1.17 0.50 0.70 | 0.01 0.02 0.00 | 0.04 0.00", "C5 | 1.10 -0.37 1.10 | -0.02 0.01 -0.02 | 0.01 0.00", "C6 | 0.65 -1.78 0.65 | -0.02 0.00 -0.02 | 0.04 0.00", "C7 | -1.22 -1.69 -1.22 | 0.00 -0.01 0.00 | 0.05 0.00", "C8 | -2.00 -0.59 1.50 | 0.01 0.00 -0.01 | 0.01 0.00", "C9 | 1.50 -0.59 -2.00 | -0.02 0.00 0.02 | 0.01 0.00", "C10 | -2.09 -2.48 -0.27 | 0.00 0.00 -0.01 | 0.04 0.00", "C11 | -0.27 -2.48 -2.09 | -0.01 0.00 0.00 | 0.04 0.00", "C12 | -2.92 0.28 2.41 | 0.00 0.00 0.00 | 0.00 0.00", "C13 | 2.41 0.28 -2.92 | 0.00 0.00 0.00 | 0.00 0.00"]}, "curves_in_HSE06": {"columns": "x | Q in u½Å | the cell's energy in eV above its own minimum, of C_i(-1) | of C_i(-2). Brackets mark a point that the curve leaves out, as one charge's electrons are changing their state there or before it, and a dash one that wasn't obtained.", "points": ["-6.09 | -1.72 | 2.592 | 3.465", "-4.43 | -1.25 | 1.394 | 2.070", "-2.87 | -0.81 | 0.595 | 1.071", "-1.38 | -0.39 | 0.138 | 0.409", "0.00 | 0.00 | 0.000 | 0.073", "0.25 | 0.07 | 0.005 | 0.041", "0.50 | 0.14 | 0.019 | 0.018", "0.75 | 0.21 | 0.042 | 0.005", "1.00 | 0.28 | 0.074 | 0.000", "2.38 | 0.67 | 0.425 | 0.142", "3.82 | 1.08 | 1.112 | 0.605", "5.27 | 1.49 | 2.140 | 1.405", "6.78 | 1.92 | 3.579 | 2.606"]}, "host_crystal": {"primitive_cell_Å": ["0.0000 1.7799 -1.7799", "-1.7799 -1.7799 0.0000", "0.0000 1.7799 1.7799"], "supercell_matrix": [[-3, 0, 3], [-3, 0, -3], [-3, -6, -3]], "nearest_image_Å": 10.7, "means_over_directions_in_r²SCAN": {"optical_permittivity": 5.78, "static_permittivity": 5.78}, "masses_of_one_band_and_valley_in_HSE06": {"electron": {"density_of_states": 0.48, "harmonic_mean": 0.37}, "hole": {"density_of_states": 0.61, "harmonic_mean": 0.33}}}, "notes_on_the_results": {"notes_with_values_in_HSE06_unless_they_name_another_method": ["This C_i(-1) lies 0.36 eV above the lowest that was found at that charge, and so is metastable. The level between the two charges' lowest states is at 5.29 eV from the valence band's edge.", "In r²SCAN the level lies outside the gap, so one of the two charges would give up its carrier to a band."]}, "run_times": ["HSE06 relaxation and search for lower electronic states in our DFT code, 4 runs (217 atoms): 22 to 46 s each on one H100.", "HSE06 in our DFT code: both charges' relaxations, the points of both curves, and the searches for lower electronic states (217 atoms): 197 s on one H100.", "HSE06 relaxation of the perfect supercell, and band edges in the primitive cell, in our DFT code (216 atoms): 9 s on one H200.", "HSE06 electron–phonon couplings with the band edges in our DFT code (217 atoms): 108 s on one H100.", "DD-r²SCAN in our DFT code: both charges' relaxations, the points of both curves, and the searches for lower electronic states (217 atoms): 161 s on one H100.", "DD-r²SCAN relaxation of the perfect supercell, and band edges in the primitive cell, in our DFT code (216 atoms): 15 s on one H200.", "HISS in our DFT code: both charges' relaxations, the points of both curves, and the searches for lower electronic states (217 atoms): 176 s on one H100.", "HISS relaxation of the perfect supercell, and band edges in the primitive cell, in our DFT code (216 atoms): 27 s on one H200.", "r²SCAN in our DFT code: both charges' relaxations, the points of both curves, and the searches for lower electronic states (217 atoms): 827 s on 32 vCPUs (AMD EPYC 9755).", "r²SCAN relaxation of the perfect supercell, and band edges in the primitive cell, in our DFT code (216 atoms): 27 s on 32 vCPUs (Intel Xeon)."]}